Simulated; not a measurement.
{"formula": "Tl2NiO4", "space_group": "Ima2", "property": "band gap", "method": {"name": "HSE06, without phonons or spin–orbit coupling, but for the values that name the coupling", "program": "dft", "known_error": "In our tests on 44 magnetic insulators of 3d metals, HSE06 missed the measured gap, mostly an edge of absorption, by 0.7 eV on average, and was usually too wide."}, "notes": ["Whether the gap is direct is judged in the zone of the magnetic cell, which is twice as large as the crystal's primitive cell and folds its bands.", "HSE06 can hold up moments and open a false gap in a compound that is really a metal, as many with one d electron or a mixed valence are.", "That is with the moments along c, and is only an estimate, since a magnet's band edges may be other states in the two methods.", "The remaining notes are on the crystal's structure and ground state.", "r²SCAN+U can choose the wrong magnetic order, or give one to a crystal that really has none.", "With a U, an order of the d orbitals can distort a crystal far more than it really does."], "caution": "The crystal's structure or ground state is in some doubt; see the notes after the results.", "structure": {"cell": {"a": 6.456, "b": 9.203, "c": 6.565}, "sites": [["Tl", "4a", 0, 0, 0], ["Tl", "4b", 0.25, 0.2484, 0.2475], ["Ni", "4b", 0.25, 0.6232, 0.0019], ["O", "4b", 0.25, 0.0053, 0.7559], ["O", "4b", 0.25, 0.5011, 0.7455], ["O", "8c", 0.0025, 0.2484, 0.9947]], "relaxed_in": "r²SCAN+U (U = 2.4 eV on Ni)", "starting_structure": "a calculated one from the Open Quantum Materials Database"}, "values": {"band_gap_eV": 0.84, "gap_type": "indirect", "least_direct_gap_eV": 0.99, "band_gap_with_spin_orbit_eV": 0.84, "sizes_of_the_largest_moments_within_atomic_spheres_μB": {"Ni": 1.72}}, "ground_state": {"method": "r²SCAN+U", "program": "dft", "energy_above_hull_meV_per_atom": 172, "band_gap_eV": 0.1, "band_gap_with_spin_orbit_eV": 0.11, "magnetic_order": "antiferromagnetic"}, "notes_on_the_results": {"notes": ["Spin–orbit coupling doesn't change the gap in r²SCAN+U on this structure, and so is taken not to change HSE06's.", "The coupling changes the ground state's gap by at most a third, and on average narrows its direct gaps by under a third of the least one, so the bands are taken not to be inverted by it.", "The remaining notes are on the crystal's structure and ground state.", "The crystal's relaxation began in space group I4_1/amd with 14 atoms in the primitive cell, and didn't keep that symmetry.", "Another structure of this formula, one built by analogy with a form of NiGa₂O₄, in space group Imma, lies 133 meV per atom below the crystal.", "The ground state's band edges weren't searched for again with spin–orbit coupling, so its gap with that may be too wide."]}, "run_times": {"this_property": ["HSE06 single point with band energies, 3 runs (28 atoms, 24 k-points, spin-polarised): from 1.9 min to 2.4 min (both of those: bands at 5 k-points) on 16 vCPUs (Intel Xeon), summing to 6.5 min.", "PBEsol+U single point, 2 runs (28 atoms, 8 k-points, spin-polarised): 14 to 23 s each on 4 vCPUs (Intel Xeon).", "PBEsol+U search for the lowest filling of the orbitals (28 atoms, 8 k-points, spin-polarised, light settings): 4.3 min on 4 vCPUs (Intel Xeon).", "Together these used 2.1 vCPU-hours."]}}